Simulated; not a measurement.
{"formula": "Ra3Sc2O5F2", "space_group": "I4/mmm", "property": "spin–orbit splittings at the band edges", "method": {"name": "r²SCAN with spin–orbit coupling", "program": "dft", "known_error": "In our tests on 11 semiconductors with no atom heavier than tellurium, r²SCAN's split-off energies were typically 5% under the measured ones (in Carrier and Wei, arXiv:cond-mat/0403409), while its gaps are usually too narrow, and its spin splittings have had only one test against measurement (Sakano et al., arXiv:1205.3005)."}, "notes": ["The bands, and so the gap, were made self-consistent with spin–orbit coupling, with no atom moved.", "The crystal has an inversion, which with time reversal keeps every level twofold, so no band's spins are split.", "Coordinates of k are in the reciprocal axes of the conventional cell.", "The remaining notes are on the crystal's structure and ground state.", "Nearly all the compounds of Ra from which the hull is built are copies of like elements' compounds, so a missing competing phase is likelier than usual.", "The gap in r²SCAN is typically 20 to 30% too narrow, by our tests."], "structure": {"cell": {"a": 4.199, "c": 22.767}, "sites": [["Ra", "2a", 0, 0, 0], ["Ra", "4e", 0, 0, 0.1754], ["Sc", "4e", 0, 0, 0.4116], ["O", "2b", 0, 0, 0.5], ["O", "8g", 0, 0.5, 0.0995], ["F", "4e", 0, 0, 0.3037]], "relaxed_in": "r²SCAN", "starting_structure": "a guess, made by putting other elements into another crystal's structure, with its cell estimated from like compounds, by learned potentials and a fit to DFT's volumes"}, "values": {"r²SCAN_gap_without_the_coupling_eV": 3.99, "r²SCAN_gap_with_the_coupling_eV": 4.0, "valence_top_at": "near k = (0.5, 0.5, 0.05)", "conduction_bottom_at": "Γ", "valence_spin_splitting_meV": 0, "valence_spin_splitting_coefficient_α_eV_Å": 0, "conduction_spin_splitting_meV": 0, "conduction_spin_splitting_coefficient_α_eV_Å": 0}, "ground_state": {"method": "r²SCAN", "program": "dft", "energy_above_hull_meV_per_atom": 0, "magnetic_order": "none"}, "notes_on_the_results": {"notes": ["Without the coupling, neither edge is a threefold level that lies clear of the other bands, so no split-off energy is given."]}, "run_times": {"this_property": ["r²SCAN+SOC single point with band energies (12 atoms, 49 k-points, with a search for the band edges over many further k-points): 90 s on 16 vCPUs (Intel Xeon)."]}}